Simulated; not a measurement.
{"subject": "Diffusion of one Au adatom at an A step (with a square microfacet) of Zr(0001)", "series": ["Adatoms at an A step (with a square microfacet) of Zr(0001), in which the adatom changes", "Au adatoms at an A step (with a square microfacet) of metals' close-packed faces, in which the substrate's metal changes"], "substrate": "The cell has Zr₁₀₈ and one adatom, in 9.55 × 22.64 Å at 90°, and is 26.0 Å high. It was cut from the hcp crystal (a = 3.185 Å in PBEsol, and r²SCAN+rVV10's c/a of 1.589), with close-packed rows along x, and its lowest 54 atoms are held. The slab is the vicinal (1 0 -1 8) face, whose straight steps have no kinks and lie only four or five rows apart. The clean slab was relaxed in each semilocal method, also from one random shake, which found nothing lower by over 0.02 eV. No other reconstruction was tried, whatever the real face does.", "method": {"PBEsol": "Plane-wave PAW in the DFT code, with a cutoff of 420 eV (the middle of a smooth one), 3 × 2 k-points shifted off Γ, Gaussian smearing of 0.15 eV extrapolated to zero, and a dipole correction. Sites and saddles were run without spin, unless a test of each found a lower magnetic state. Each site and saddle is converged to 0.03 eV/Å on DFT's own forces, and each saddle's DFT curvature along its path is negative or nearly zero, unless a doubt says otherwise. Forces had an SCF tolerance of 1e-6 eV an atom, which is looser than the default. Each energy had the default, and the program's search for lower electronic states. In a magnetic slab that search keeps the order of the slab's moments.", "r²SCAN+rVV10": "Converged in the same way at its own lattice constant (+1.5%), with a cutoff of 450 eV. Its points began at PBEsol's, and it had no search of its own for other sites or paths.", "RPBE": "Converged in the same way at its own lattice constant (+2.4%), with a cutoff of 420 eV. Its points began at PBEsol's, and it had no search of its own for other sites or paths.", "search": "The learned potential PET-MAD-S v1.6.0 and then PET-OMAD-S v1.0.0, corrected to this case's 58 PBEsol points, proposed the structures. From 21 unlike places it found 9 sites and traced 9 paths between sites, and 5 exchanges with one surface atom, of which DFT followed the lowest if it came within about 0.6 eV of the hops. Every energy here is DFT's, but which sites a saddle joins, and the stability of each point in other directions, rest on that corrected potential.", "left_out": "The energies have no zero-point or thermal part, and no spin–orbit coupling. The cell is neutral, and the surface has no defects but those named."}, "known_errors": ["Against 5 measured barriers along steps, r²SCAN+rVV10's median error is 35% (0.27 eV), and against 10 measured Ehrlich–Schwoebel barriers it is 0.15 eV (120% of their mean size), with 0.68 eV the worst. PBEsol's are 39% and 136%, and RPBE's 30% and 98%. Always guessing the median measured value would err by 18% and 0.05 eV (44%), so both miss our marks. It was noticed afterwards that one measured descent probably counts from a trap at the step's brink. Counted so, r²SCAN+rVV10's median error falls to 0.10 eV (85%), which still misses. Real steps have kinks, at which descent can be easier. On flat faces, mostly of metals, r²SCAN+rVV10's barriers have a median error of 26% against 87 measurements, which misses our mark of 20%.", "Against 26 measured adsorption energies of metal atoms, nearly all on metals, r²SCAN+rVV10's median error is 26% (0.53 eV; always guessing the measured median gives 15%), and it binds too strongly in 21. That misses our mark of 10%.", "A harder search from other starts, begun on another potential, was made for 7 random cases of this sort (1 slower one had not ended, and may do worse). It changed none of 27 barriers by over 0.03 eV, and 1 more had a value in only one of the searches. Rearranged structures are only met by chance, and it met one over 0.1 eV below the usual search's lowest in none of those cases.", "In 4 random cases at steps, one more layer with a finer k-mesh and more vacuum changed barriers by a mean of 0.02 eV (4% of their mean size) and at most 0.05 eV, and adsorption energies by a mean of 0.01 eV (1% or less of their mean size) and at most 0.01 eV. It changed one case's Ehrlich–Schwoebel barriers by more, from +0.09 to -0.06 eV by a hop, and from -0.07 to -0.16 by exchange. Wider terraces weren't tried. "], "meanings": "An adsorption energy is from the clean slab and the free atom, and is negative where the atom binds. The terrace's hop runs along the step, between the first and second rows behind the edge's own. A barrier for descending counts from the lowest site at the brink, or from the terrace's if the brink has none. An Ehrlich–Schwoebel barrier is the descent's saddle less that of the terrace's hop. In an exchange the adatom takes the place of an atom of the edge, and pushes it out to the step's foot. Exchange on the terrace and along the foot isn't covered, though on some (100) faces it is the terrace's easier move.", "doubts": ["Some of these results are doubtful; see the notes after them."], "energies_eV": {"barrier for hopping on the terrace": {"PBEsol": 0.161, "r²SCAN+rVV10": 0.167, "RPBE": 0.168}, "barrier for hopping along the step's foot": {"PBEsol": 0.4, "r²SCAN+rVV10": 0.416, "RPBE": 0.366}, "barrier for descending by a hop": {"PBEsol": 0.549, "r²SCAN+rVV10": 0.507, "RPBE": 0.33}, "Ehrlich–Schwoebel barrier, by a hop": {"PBEsol": 0.589, "r²SCAN+rVV10": 0.508, "RPBE": 0.355}, "barrier for descending by exchange": {"PBEsol": 0.227, "r²SCAN+rVV10": 0.384, "RPBE": 0.506}, "Ehrlich–Schwoebel barrier, by exchange": {"PBEsol": 0.268, "r²SCAN+rVV10": 0.385, "RPBE": 0.531}, "energy at the step's foot, from the terrace": {"PBEsol": -0.446, "r²SCAN+rVV10": -0.505, "RPBE": -0.277}, "adsorption energy at the step's foot": {"PBEsol": -5.174, "r²SCAN+rVV10": -5.256, "RPBE": -4.127}}, "agreement_between_methods": ["The barrier for hopping along the step's foot spans 0.050 eV among these 3 methods, or 13% of their mean size.", "The adsorption energy at the step's foot spans 1.129 eV among these 3 methods, or 23% of their mean size.", "Of descent by a hop and descent by exchange, descent by a hop is lower in RPBE, while descent by exchange is lower in PBEsol and r²SCAN+rVV10.", "They agree on the sign of each energy that more than one of them gives."], "rates_per_second": {"about": "At 25, 100, 250 and 400 °C, for crossing one copy of that saddle from the site that its barrier counts from, by transition-state theory with no tunnelling or recrossing. Every method takes PBEsol's prefactors, which treat the adatom alone, on a held slab, as a quantum harmonic oscillator. The prefactors haven't been checked against measurements, and an error of 0.1 eV in a barrier changes a rate 49-fold at 25 °C and 5.6-fold at 400 °C.", "hopping on the terrace": {"prefactor": "1.4e12, 1.4e12, 1.4e12, 1.4e12 (from vibrations of 1.7, 1.7 and 3.1 THz at the site, and 2.1 and 3.1 THz across the saddle)", "note": "The barrier is under 3 kT from 400 °C in PBEsol, r²SCAN+rVV10 and RPBE. The motion is then no longer by separate hops, and the rate is only a scale.", "PBEsol": "2.6e9, 9.2e9, 3.9e10, 8.6e10", "r²SCAN+rVV10": "2.1e9, 7.6e9, 3.4e10, 7.7e10", "RPBE": "2.0e9, 7.4e9, 3.3e10, 7.6e10", "fastest_over_slowest": "1.3, 1.2, 1.2, 1.1"}, "hopping along the step's foot": {"prefactor": "1.7e12, 1.7e12, 1.7e12, 1.7e12 (from vibrations of 1.8, 2.0 and 2.7 THz at the site, and 1.9 and 3.1 THz across the saddle)", "PBEsol": "2.9e5, 6.7e6, 2.4e8, 1.7e9", "r²SCAN+rVV10": "1.6e5, 4.1e6, 1.7e8, 1.3e9", "RPBE": "1.1e6, 1.9e7, 5.0e8, 3.1e9", "fastest_over_slowest": "7, 4.7, 3, 2.4"}, "descending by a hop": {"prefactor": "1.5e12, 1.5e12, 1.5e12, 1.5e12 (from vibrations of 1.6, 1.7 and 3.2 THz at the site, and 1.9 and 3.0 THz across the saddle)", "PBEsol": "7.9e2, 5.8e4, 7.7e6, 1.2e8", "r²SCAN+rVV10": "4.0e3, 2.1e5, 2.0e7, 2.4e8", "RPBE": "4.0e6, 5.2e7, 9.9e8, 5.1e9", "fastest_over_slowest": "5.0e3, 9.1e2, 1.3e2, 44"}, "descending by exchange": {"prefactor": "1.4e12, 1.4e12, 1.4e12, 1.4e12 (assumed to be that for hopping on the terrace, so these rates may be tenfold off or more)", "PBEsol": "2.0e8, 1.2e9, 8.9e9, 2.7e10", "r²SCAN+rVV10": "4.4e5, 9.0e6, 2.7e8, 1.8e9", "RPBE": "3.9e3, 2.0e5, 1.8e7, 2.2e8", "fastest_over_slowest": "5.2e4, 5.9e3, 4.9e2, 1.2e2"}}, "sites_and_saddles_in_PBEsol": {"terrace site": {"nearest_neighbours_A": "2 Zr at 2.74, 1 Zr at 2.76", "distance_beyond_the_edge's_row_A": -4.49, "height_over_the_edge's_row_A": 2.05, "most_displaced_atom_of_the_slab": "Zr, by 0.06 Å", "adatom's_Hirshfeld_moment_muB": 0.0, "change_in_the_work_function_eV": -0.01, "atoms_around_the_adatom_A": "Au 0.00 0.00 0.00; Zr 1.65 -0.50 -2.13; Zr -1.65 -0.50 -2.13; Zr 0.00 2.33 -1.49; Zr 0.00 -3.19 -2.58; Zr 3.18 2.32 -1.45; Zr -3.18 2.32 -1.45"}, "saddle on the terrace": {"energy_over_the_terrace_site_eV": 0.161, "nearest_neighbours_A": "1 Zr at 2.69, 1 Zr at 2.71, 1 Zr at 3.00", "distance_beyond_the_edge's_row_A": -3.86, "height_over_the_edge's_row_A": 2.04, "most_displaced_atom_of_the_slab": "Zr, by 0.19 Å", "adatom's_Hirshfeld_moment_muB": 0.0, "change_in_the_work_function_eV": 0.0, "adatom's_rough_share_of_the_motion_along_the_path": 0.83, "atoms_around_the_adatom_A": "Au 0.00 0.00 0.00; Zr -0.63 -1.18 -2.33; Zr 1.13 1.81 -1.67; Zr -2.00 1.63 -1.51; Zr 2.55 -1.09 -2.15; Zr -0.52 1.27 -4.19; Zr -0.52 4.27 -1.11"}, "site at the brink": {"energy_over_the_terrace_site_eV": 0.202, "nearest_neighbours_A": "1 Zr at 2.72, 1 Zr at 2.74, 1 Zr at 2.75", "distance_beyond_the_edge's_row_A": -1.64, "height_over_the_edge's_row_A": 2.04, "most_displaced_atom_of_the_slab": "Zr, by 0.15 Å", "adatom's_Hirshfeld_moment_muB": 0.0, "change_in_the_work_function_eV": 0.04, "atoms_around_the_adatom_A": "Au 0.00 0.00 0.00; Zr 0.03 2.20 -1.60; Zr -1.62 -0.51 -2.15; Zr 1.67 -0.50 -2.13; Zr -3.17 2.05 -1.57; Zr 3.23 2.05 -1.57"}, "saddle of the descent by a hop": {"energy_over_the_terrace_site_eV": 0.75, "nearest_neighbours_A": "2 Zr at 2.70", "distance_beyond_the_edge's_row_A": 1.39, "height_over_the_edge's_row_A": 1.72, "most_displaced_atom_of_the_slab": "Zr, by 0.06 Å", "adatom's_Hirshfeld_moment_muB": 0.0, "change_in_the_work_function_eV": 0.12, "adatom's_rough_share_of_the_motion_along_the_path": 0.97, "atoms_around_the_adatom_A": "Au 0.00 0.00 0.00; Zr 1.61 -0.92 -1.96; Zr -1.61 -0.92 -1.96; Zr 0.00 -3.49 -2.48; Zr -1.60 1.52 -3.85; Zr 1.60 1.52 -3.85"}, "saddle of the descent by exchange": {"energy_over_the_terrace_site_eV": 0.429, "nearest_neighbours_A": "1 Zr at 2.68, 1 Zr at 2.76, 1 Zr at 2.82, 1 Zr at 2.99", "distance_beyond_the_edge's_row_A": -0.64, "height_over_the_edge's_row_A": 1.02, "most_displaced_atom_of_the_slab": "Zr, by 1.62 Å, with its neighbours 1 Zr at 2.64, 1 Au at 2.68, 1 Zr at 3.03, 1 Zr at 3.09 Å", "adatom's_Hirshfeld_moment_muB": 0.0, "change_in_the_work_function_eV": 0.06, "adatom's_rough_share_of_the_motion_along_the_path": 0.46, "atoms_around_the_adatom_A": "Au 0.00 0.00 0.00; Zr 0.93 2.35 -0.90; Zr -1.45 -1.82 -1.49; Zr 1.80 -1.65 -1.41; Zr -2.82 0.74 -0.68; Zr -1.08 0.73 -3.09; Zr 3.56 0.84 -0.76; Zr 1.98 0.71 -3.29"}, "site at the step's foot": {"energy_over_the_terrace_site_eV": -0.446, "nearest_neighbours_A": "2 Zr at 2.77, 2 Zr at 2.92, 1 Zr at 3.08", "distance_beyond_the_edge's_row_A": 2.51, "height_over_the_edge's_row_A": -0.24, "most_displaced_atom_of_the_slab": "Zr, by 0.09 Å", "adatom's_Hirshfeld_moment_muB": 0.0, "change_in_the_work_function_eV": 0.06, "atoms_around_the_adatom_A": "Au 0.00 0.00 0.00; Zr -1.64 -0.02 -2.24; Zr 1.64 -0.02 -2.23; Zr 1.59 -2.43 -0.28; Zr -1.59 -2.43 -0.28; Zr 0.00 2.67 -1.53; Zr 0.00 -2.68 -2.84"}, "saddle along the step's foot": {"energy_over_the_terrace_site_eV": -0.046, "nearest_neighbours_A": "1 Zr at 2.64, 1 Zr at 2.81, 1 Zr at 3.08, 1 Zr at 3.11", "distance_beyond_the_edge's_row_A": 3.31, "height_over_the_edge's_row_A": -0.46, "most_displaced_atom_of_the_slab": "Zr, by 0.30 Å", "adatom's_Hirshfeld_moment_muB": 0.0, "change_in_the_work_function_eV": 0.03, "adatom's_rough_share_of_the_motion_along_the_path": 0.83, "atoms_around_the_adatom_A": "Au 0.00 0.00 0.00; Zr -0.60 -0.92 -2.40; Zr 1.18 1.99 -1.58; Zr -2.00 1.83 -1.46; Zr -0.46 -3.06 -0.30; Zr 2.56 -0.85 -1.98"}}, "clean_surface": {"work_function_eV": {"PBEsol": 3.89, "r²SCAN+rVV10": 3.81, "RPBE": 3.64}, "largest_Hirshfeld_moment_of_an_atom_muB": {"PBEsol": 0.0, "r²SCAN+rVV10": 1.02, "RPBE": 0.37}}, "free_atom": {"moment_muB": {"PBEsol": 1.0, "r²SCAN+rVV10": 1.0, "RPBE": 1.0}}, "notes_on_the_results": {"doubts": ["For the terrace site, saddle on the terrace, site at the brink, saddle of the descent by a hop and saddle along the step's foot, the program warned in RPBE that it couldn't confirm the electronic state as the lowest.", "The clean slab is magnetic in r²SCAN+rVV10 (up to 1.02 μB on an atom) and RPBE (up to 0.37 μB on an atom), but not in PBEsol. That magnetism may be an error of the functional, which its values then carry."]}, "run_times": ["r²SCAN+rVV10 relaxation of a bulk metal in the DFT code (2 atoms): 15 s on 8 vCPUs (AMD EPYC).", "r²SCAN+rVV10 relaxation of a clean slab (108 atoms): 445 s on one H100.", "PBEsol relaxation of a bulk metal in the DFT code (2 atoms): 10 s on 8 vCPUs (AMD EPYC).", "PBEsol relaxation of a clean slab, 2 runs (108 atoms): 20 to 35 s each on one H100.", "search for sites and paths on the learned potential PET-MAD-S v1.6.0 (109 atoms): 631 s on 8 vCPUs (Intel Xeon).", "PBEsol single points that steer the search in the DFT code, 7 runs (109 atoms): 10 to 25 s each on one H100.", "search for sites and paths on the learned potential PET-OMAD-S v1.0.0, corrected to the DFT points so far, 5 runs (109 atoms): 378 to 600 s each on 8 vCPUs (AMD EPYC, Intel Xeon).", "PBEsol points that settle a minimum, and its search for lower states, in the DFT code, 8 runs (109 atoms): 43 to 56 s each on one H100.", "PBEsol points that settle a saddle, and its search for lower states, in the DFT code, 4 runs (109 atoms): 53 to 93 s each on one H100.", "PBEsol single point of a clean slab, with the search for lower states, in the DFT code (108 atoms): 33 s on one H100.", "PBEsol states of a free atom in the DFT code (1 atoms): 10 s on 8 vCPUs (AMD EPYC).", "PBEsol single points for the adatom's vibrations in the DFT code, 6 runs (109 atoms): 25 to 38 s each on one H100.", "r²SCAN+rVV10 single point of a clean slab, with the search for lower states, in the DFT code (108 atoms): 83 s on one H100.", "r²SCAN+rVV10 states of a free atom in the DFT code (1 atoms): 21 s on 8 vCPUs (AMD EPYC).", "r²SCAN+rVV10 points that settle a minimum, and its search for lower states, in the DFT code, 3 runs (109 atoms): 94 to 111 s each on one H100.", "r²SCAN+rVV10 points that settle a saddle, and its search for lower states, in the DFT code, 4 runs (109 atoms): 97 to 485 s each on one H100.", "RPBE relaxation of a bulk metal in the DFT code (2 atoms): 9 s on 8 vCPUs (AMD EPYC).", "RPBE relaxation of a clean slab, 2 runs (108 atoms): 68 to 99 s each on one H100.", "RPBE single point of a clean slab, with the search for lower states, in the DFT code (108 atoms): 57 s on one H100.", "RPBE states of a free atom in the DFT code (1 atoms): 9 s on 8 vCPUs (AMD EPYC).", "RPBE points that settle a minimum, and its search for lower states, in the DFT code, 3 runs (109 atoms): 79 to 121 s each on one H100.", "RPBE points that settle a saddle, and its search for lower states, in the DFT code, 4 runs (109 atoms): 114 to 361 s each on one H100."]}